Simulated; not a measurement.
{"formula": "Li3Mg2PuO6", "space_group": "C2/m", "property": "band gap", "method": {"name": "HSE06, without phonons or spin–orbit coupling", "program": "dft", "known_error": "We have no test on such magnets, and in our tests on four magnetic dioxides of actinides HSE06 missed the measured gap by 0.3 eV on average."}, "notes": ["Whether the gap is direct is judged in the zone of the magnetic cell, which is twice as large as the crystal's primitive cell and folds its bands.", "Spin–orbit coupling, which is left out, splits a partly filled f shell, and may change this gap markedly.", "The remaining notes are on the crystal's structure and ground state.", "A partly filled 5f shell has several states in r²SCAN, and a calculation can end in one that is up to 0.1 eV per atom above the lowest, with another gap and another ranking of the magnetic orders.", "r²SCAN puts the filled 5f levels of plutonium too high and the empty ones too low, so the real gap may be much wider than r²SCAN's, as it was by 1.5 to 2 eV in our tests of three dioxides.", "r²SCAN can choose the wrong magnetic order, or give one to a crystal that really has none."], "caution": "The crystal's structure or ground state is in some doubt; see the notes after the results.", "structure": {"cell": {"a": 5.307, "b": 9.363, "c": 5.166, "beta": 108.06}, "sites": [["Li", "2a", 0, 0, 0], ["Li", "4g", 0, 0.3082, 0], ["Mg", "4h", 0, 0.1678, 0.5], ["Pu", "2d", 0, 0.5, 0.5], ["O", "4i", 0.2344, 0, 0.7269], ["O", "8j", 0.2419, 0.3313, 0.7351]], "relaxed_in": "r²SCAN", "starting_structure": "a calculated one from the Alexandria database"}, "values": {"band_gap_eV": 3.15, "gap_type": "indirect, but nearly direct", "least_direct_gap_eV": 3.17, "band_gap_with_spin_orbit_eV": null}, "ground_state": {"method": "r²SCAN", "program": "dft", "energy_above_hull_meV_per_atom": 52, "band_gap_eV": 1.29, "band_gap_with_spin_orbit_eV": 1.31, "magnetic_order": "antiferromagnetic"}, "notes_on_the_results": {"notes": ["HSE06 with spin–orbit coupling isn't set up here for magnets. The change that the coupling makes in r²SCAN would leave a gap of 3.17 eV, but what it does to this partly filled shell there needn't hold in HSE06.", "The remaining notes are on the crystal's structure and ground state.", "The ground state's moments on plutonium are the spins alone, without the orbital moments that spin–orbit coupling brings. The real moments on plutonium, and their order, may be quite different, or they may vanish."]}, "run_times": {"this_property": ["HSE06 single point with band energies, 2 runs (24 atoms, 32 k-points, bands at 4 k-points, spin-polarised): 22 to 32 min each on 16 vCPUs (Intel Xeon).", "PBEsol+U single point, 2 runs (24 atoms, 12 k-points, spin-polarised): 33 s to 4.3 min each on 4 vCPUs (Intel Xeon).", "PBEsol+U search for the lowest filling of the orbitals (24 atoms, 12 k-points, spin-polarised, light settings): 6.7 min on 4 vCPUs (Intel Xeon).", "Together these used 15 vCPU-hours."]}}